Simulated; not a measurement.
{"material": "amorphous Ti₀.₇Ga₀.₃O₁.₈₅ on 4H-SiC", "family": "amorphous insulators on GaN and silicon carbide", "design": {"channel": "4H-SiC", "host": "Ti", "guest": "Ga", "share": 0.3, "nitrogen": 0}, "what": "one cell of amorphous Ti₀.₇Ga₀.₃O₁.₈₅", "formula": "Ga12Ti28O74", "method": "Quenched from the melt with the learned potential PET-MAD, which also gave the vibrations, and relaxed with its cell in r²SCAN (our DFT code). The gap with vibrations is from one snapshot, so its difference from the gap at rest is noisy. A gap is at Γ. It passes over one filled level for every 20 anions, and up to as many empty ones that are spread over fewer than ten atoms. The number of empty levels that are passed over is 0 in r²SCAN, 1 in HSE06, and in dielectric-dependent PBE0 1 at rest and 3 in the snapshot. So those four gaps may not all end on the same level. With no empty level passed over in each, and the same filled ones, the gaps would be 3.34, 4.55, 5.16 and 4.82 eV. Our DFT code is version 0.2.0, and VASP is version 6.6.1, in our patched build r10. PET-MAD gives forces in two ways, as the gradient of its energy and by a quicker direct prediction, which needn't agree with it. This cell was quenched with the gradient, and the glasses in the method's own check against measurements with the direct forces. The optical permittivity is from r²SCAN in VASP.", "check_against_measurements": {"summary": "Barriers for holes were compared with 18 photoemission values from three groups, mostly of simple oxides on GaN. A change of insulator within one group's values was 0.63 eV off, against 1.03 eV for predicting no change, but among the metal oxides alone it was hardly better than predicting no change. Barriers for electrons failed the same check (1.6 eV off, no better than no change), and oxynitrides, the interface's own dipole and the other properties are unchecked.", "properties": {"barrier for holes": {"bar": "missed, with an error in a change of 0.63 eV, where 0.5 was allowed and predicting no change gives 1.03", "least_change_taken_as_resolved": "0.65 eV"}}, "failed": {"barrier for electrons": "an error in a change of 1.63 eV, against a bar of 0.50 and 1.60 for predicting no change"}}, "known_limit": "Against 12 measured cases on GaN and SiC, ten of this method's conduction edges were within about 0.8 eV, as often high as low. MgO's was about 3 eV too low, and that of an oxide of Al and Ti 1.5 eV too high. So a change in the barrier for electrons between insulators was no better than predicting none.", "caveats": ["By our own rule, a cell is partly crystallised if its cations' strongest Bragg peak is over half a perfect crystal's. Glassy ones have 0.15 to 0.4 of it, and some lie between.", "The hybrid's gaps of these glasses can miss those of real films by about 2 eV either way. Silica's is 9.9 eV against a measured 8.9 (Afanas'ev and Stesmans, 2000), and MgO's barriers on GaN are 2.3 eV for holes and 0.1 for electrons, against a measured 1.2 and 2.8 (Supardan and colleagues, 2019)."], "quench_ps": 13.8, "partly_crystallised": false, "density_g_cm3": 3.716, "optical_permittivity_zz": 4.27, "gap_ev": {"r2scan": 3.339, "hse06": 4.572, "dielectric_dependent_pbe0": 5.186, "dielectric_dependent_pbe0_with_vibrations": 5.118}, "cations": {"Ga": {"anions_around": 4.333, "median_bond_angstrom": 1.874}, "Ti": {"anions_around": 5.214, "median_bond_angstrom": 1.916}}, "largest_force_left_ev_angstrom": 0.043, "structure_from_learned_potential": {"lattice_angstrom": [[11.429, 0.0, 0.0], [0.0, 11.429, 0.0], [0.0, 0.0, 11.429]], "sites_fractional": [["O", 0.2039, 0.4484, 0.7071], ["Ga", 0.3252, 0.3316, 0.6724], ["O", 0.599, 0.408, 0.4592], ["O", 0.7555, 0.7593, 0.3803], ["Ti", 0.2294, 0.6002, 0.4258], ["O", 0.4863, 0.1536, 0.1845], ["Ti", 0.1906, 0.1599, 0.4375], ["O", 0.1212, 0.9018, 0.1777], ["Ti", 0.0925, 0.2474, 0.1962], ["O", 0.5643, 0.5494, 0.7753], ["O", 0.2602, 0.9548, 0.7254], ["Ti", 0.4051, 0.801, 0.3178], ["O", 0.825, 0.1606, 0.3932], ["Ti", 0.4656, 0.5748, 0.1472], ["O", 0.5194, 0.5743, 0.9908], ["O", 0.0683, 0.0857, 0.7685], ["Ti", 0.5656, 0.9045, 0.7393], ["Ti", 0.4769, 0.6707, 0.8371], ["O", 0.1609, 0.5085, 0.9674], ["Ti", 0.1223, 0.5283, 0.1395], ["O", 0.9708, 0.5162, 0.1043], ["O", 0.3589, 0.7769, 0.9571], ["O", 0.5076, 0.465, 0.2614], ["O", 0.41, 0.6169, 0.4083], ["O", 0.1382, 0.6999, 0.0644], ["Ti", 0.7484, 0.0662, 0.9262], ["O", 0.8179, 0.9776, 0.5335], ["O", 0.21, 0.2385, 0.5919], ["Ti", 0.6271, 0.4646, 0.9166], ["O", 0.7191, 0.9323, 0.9933], ["O", 0.7063, 0.0016, 0.7724], ["Ti", 0.1939, 0.6107, 0.6768], ["O", 0.2505, 0.7684, 0.3479], ["O", 0.1171, 0.5831, 0.538], ["O", 0.9446, 0.2671, 0.5887], ["O", 0.4328, 0.4169, 0.589], ["O", 0.3018, 0.6755, 0.58], ["Ga", 0.5925, 0.2196, 0.0888], ["Ti", 0.4625, 0.696, 0.5414], ["O", 0.6831, 0.3171, 0.2087], ["O", 0.4573, 0.9638, 0.8443], ["Ti", 0.091, 0.78, 0.2895], ["Ti", 0.7979, 0.7069, 0.2358], ["O", 0.594, 0.345, 0.7832], ["Ga", 0.3691, 0.0511, 0.6291], ["Ga", 0.9373, 0.682, 0.7418], ["Ti", 0.4286, 0.4133, 0.4098], ["O", 0.5827, 0.0768, 0.3939], ["O", 0.0841, 0.2758, 0.3758], ["O", 0.2027, 0.1303, 0.2605], ["O", 0.9489, 0.5427, 0.8224], ["Ga", 0.074, 0.2296, 0.6765], ["O", 0.87, 0.6703, 0.5963], ["O", 0.6991, 0.1933, 0.6027], ["Ti", 0.7398, 0.7758, 0.9522], ["Ga", 0.8185, 0.3042, 0.1155], ["O", 0.7359, 0.5993, 0.9301], ["O", 0.3255, 0.0697, 0.4733], ["O", 0.3194, 0.6146, 0.8173], ["Ga", 0.2646, 0.6399, 0.9708], ["Ga", 0.2499, 0.0001, 0.1735], ["O", 0.5125, 0.984, 0.6196], ["Ti", 0.4472, 0.11, 0.3279], ["Ti", 0.9205, 0.2853, 0.4092], ["O", 0.2986, 0.0215, 0.0249], ["O", 0.9339, 0.2857, 0.2237], ["O", 0.4698, 0.7597, 0.7007], ["O", 0.9181, 0.721, 0.9856], ["O", 0.9787, 0.9056, 0.6595], ["O", 0.4796, 0.7226, 0.203], ["O", 0.5445, 0.3507, 0.9994], ["O", 0.4025, 0.2621, 0.3811], ["Ti", 0.0334, 0.8106, 0.0443], ["Ga", 0.1909, 0.3965, 0.8634], ["O", 0.7407, 0.5576, 0.2455], ["O", 0.8259, 0.4054, 0.3998], ["O", 0.0543, 0.1964, 0.0462], ["O", 0.8476, 0.2081, 0.8277], ["O", 0.4138, 0.187, 0.7066], ["Ti", 0.6037, 0.452, 0.6293], ["O", 0.0786, 0.0683, 0.4873], ["Ga", 0.8135, 0.9094, 0.6926], ["Ga", 0.9738, 0.9513, 0.503], ["O", 0.8398, 0.7965, 0.8082], ["Ti", 0.8854, 0.5438, 0.9635], ["O", 0.9514, 0.7643, 0.1982], ["Ti", 0.7137, 0.0964, 0.4857], ["O", 0.7911, 0.4038, 0.9889], ["O", 0.7527, 0.4255, 0.656], ["O", 0.1246, 0.8889, 0.9143], ["O", 0.6845, 0.8223, 0.6295], ["Ti", 0.7373, 0.7112, 0.5321], ["O", 0.5737, 0.1419, 0.9296], ["O", 0.3389, 0.3307, 0.8492], ["Ti", 0.6819, 0.4311, 0.3186], ["O", 0.1686, 0.3792, 0.1703], ["O", 0.4876, 0.8223, 0.4531], ["O", 0.3786, 0.9552, 0.2656], ["O", 0.6073, 0.6098, 0.557], ["Ti", 0.3212, 0.9233, 0.9073], ["O", 0.0224, 0.8325, 0.4145], ["O", 0.5994, 0.7781, 0.8751], ["Ga", 0.8092, 0.2773, 0.6854], ["O", 0.1177, 0.6085, 0.2894], ["O", 0.3135, 0.5697, 0.1182], ["Ti", 0.1075, 0.9205, 0.7597], ["O", 0.0967, 0.7277, 0.7407], ["O", 0.0719, 0.2961, 0.8252], ["O", 0.2711, 0.4505, 0.4073], ["Ti", 0.9894, 0.1578, 0.9008], ["O", 0.7494, 0.1687, 0.06], ["O", 0.9125, 0.0265, 0.9407], ["Ti", 0.4885, 0.2465, 0.8476], ["O", 0.7173, 0.752, 0.1147]]}, "structure_after_r2scan": {"lattice_angstrom": [[11.312, -0.062, -0.057], [-0.062, 11.896, -0.042], [-0.057, -0.042, 11.16]], "sites_fractional": [["O", 0.1994, 0.444, 0.706], ["Ga", 0.3326, 0.3128, 0.6731], ["O", 0.599, 0.4141, 0.4554], ["O", 0.7509, 0.7553, 0.3779], ["Ti", 0.2323, 0.5852, 0.4246], ["O", 0.4961, 0.1474, 0.1828], ["Ti", 0.1861, 0.1612, 0.4422], ["O", 0.1206, 0.8921, 0.1892], ["Ti", 0.0961, 0.2525, 0.1953], ["O", 0.5636, 0.5469, 0.7792], ["O", 0.2491, 0.9565, 0.7503], ["Ti", 0.406, 0.8139, 0.3076], ["O", 0.8283, 0.1679, 0.3871], ["Ti", 0.4644, 0.5746, 0.1555], ["O", 0.5142, 0.5643, 0.9967], ["O", 0.1159, 0.1186, 0.798], ["Ti", 0.5613, 0.8958, 0.7393], ["Ti", 0.4798, 0.6677, 0.8425], ["O", 0.1599, 0.5101, 0.9669], ["Ti", 0.1212, 0.5246, 0.143], ["O", 0.9681, 0.5117, 0.1068], ["O", 0.3558, 0.7662, 0.9518], ["O", 0.5009, 0.456, 0.2554], ["O", 0.4136, 0.5864, 0.4229], ["O", 0.1375, 0.6915, 0.072], ["Ti", 0.7617, 0.067, 0.9121], ["O", 0.8243, 0.975, 0.53], ["O", 0.2021, 0.2549, 0.5868], ["Ti", 0.6227, 0.4628, 0.9193], ["O", 0.7577, 0.9349, 0.9838], ["O", 0.7036, 0.9969, 0.7661], ["Ti", 0.1992, 0.6092, 0.681], ["O", 0.2624, 0.7549, 0.3417], ["O", 0.1225, 0.5594, 0.5387], ["O", 0.9435, 0.3041, 0.5769], ["O", 0.4323, 0.4052, 0.5907], ["O", 0.2943, 0.6828, 0.5737], ["Ga", 0.6014, 0.2135, 0.0849], ["Ti", 0.457, 0.689, 0.5387], ["O", 0.6851, 0.3172, 0.1997], ["O", 0.4632, 0.9516, 0.8574], ["Ti", 0.0952, 0.7728, 0.3018], ["Ti", 0.7925, 0.7025, 0.2341], ["O", 0.5905, 0.3459, 0.779], ["Ga", 0.3517, 0.0422, 0.6464], ["Ga", 0.9353, 0.6782, 0.7425], ["Ti", 0.4245, 0.4071, 0.4082], ["O", 0.5833, 0.0741, 0.402], ["O", 0.0834, 0.2779, 0.3721], ["O", 0.1985, 0.1321, 0.257], ["O", 0.9335, 0.5417, 0.8191], ["Ga", 0.0811, 0.3426, 0.6503], ["O", 0.8703, 0.6722, 0.5914], ["O", 0.709, 0.1905, 0.5992], ["Ti", 0.7459, 0.7784, 0.9556], ["Ga", 0.8209, 0.3062, 0.1038], ["O", 0.7279, 0.5994, 0.9397], ["O", 0.3145, 0.0751, 0.4864], ["O", 0.3215, 0.6024, 0.8149], ["Ga", 0.2621, 0.6374, 0.9713], ["Ga", 0.2391, 0.0009, 0.1765], ["O", 0.4875, 0.9648, 0.625], ["Ti", 0.4497, 0.1127, 0.3289], ["Ti", 0.9179, 0.2945, 0.3958], ["O", 0.2903, 0.0099, 0.0249], ["O", 0.9355, 0.2927, 0.2164], ["O", 0.4718, 0.7494, 0.7036], ["O", 0.9112, 0.7127, 0.9947], ["O", 0.9868, 0.9206, 0.6747], ["O", 0.4805, 0.7212, 0.2062], ["O", 0.5436, 0.34, 0.996], ["O", 0.4054, 0.2563, 0.3801], ["Ti", 0.0347, 0.7992, 0.0541], ["Ga", 0.1979, 0.3976, 0.8699], ["O", 0.7217, 0.5614, 0.2313], ["O", 0.8242, 0.413, 0.384], ["O", 0.0499, 0.2045, 0.0406], ["O", 0.8451, 0.2147, 0.8199], ["O", 0.4142, 0.1765, 0.7111], ["Ti", 0.6, 0.4553, 0.6267], ["O", 0.0684, 0.0741, 0.4796], ["Ga", 0.8155, 0.9064, 0.692], ["Ga", 0.9846, 0.9501, 0.5109], ["O", 0.8423, 0.7928, 0.8057], ["Ti", 0.8774, 0.5453, 0.9653], ["O", 0.9522, 0.7543, 0.2138], ["Ti", 0.7254, 0.0954, 0.4816], ["O", 0.7838, 0.4059, 0.9821], ["O", 0.7494, 0.4277, 0.6548], ["O", 0.1111, 0.8782, 0.9324], ["O", 0.6837, 0.8224, 0.6273], ["Ti", 0.7328, 0.7095, 0.5326], ["O", 0.5863, 0.1385, 0.9202], ["O", 0.3373, 0.3246, 0.8475], ["Ti", 0.6782, 0.4332, 0.3088], ["O", 0.1705, 0.3796, 0.1643], ["O", 0.4886, 0.8073, 0.4464], ["O", 0.3735, 0.9638, 0.2696], ["O", 0.6064, 0.6097, 0.5615], ["Ti", 0.3205, 0.9136, 0.9064], ["O", 0.0416, 0.829, 0.4348], ["O", 0.6002, 0.7766, 0.8822], ["Ga", 0.8094, 0.2873, 0.6801], ["O", 0.1168, 0.6039, 0.2952], ["O", 0.311, 0.5699, 0.1245], ["Ti", 0.0778, 0.9716, 0.8032], ["O", 0.096, 0.7008, 0.7463], ["O", 0.0581, 0.3236, 0.818], ["O", 0.2664, 0.4393, 0.3946], ["Ti", 0.0003, 0.1861, 0.8852], ["O", 0.7627, 0.1673, 0.0524], ["O", 0.9349, 0.034, 0.8856], ["Ti", 0.4962, 0.2444, 0.8497], ["O", 0.7143, 0.7682, 0.1199]]}, "run_times": ["r²SCAN and HSE06 on the channel's crystal in our DFT code (8 atoms): 8 s on 16 vCPUs (Intel Xeon).", "melt and quench of the insulator on the channel with PET-MAD, 10 runs (277 atoms): 732 to 2,500 s each on 16 vCPUs (AMD EPYC, Intel Xeon).", "r²SCAN relaxation of the stack in our DFT code, 10 runs (373 atoms): 135 to 520 s each on 16 vCPUs (AMD EPYC, Intel Xeon).", "melt, quench and vibrations of the glass with PET-MAD, on its energy's gradient, 6 runs (114 atoms): 4,845 to 5,196 s each on 4 vCPUs (AMD EPYC).", "r²SCAN relaxation of the glass in our DFT code, 6 runs (114 atoms): 196 to 610 s each on 16 vCPUs (AMD EPYC).", "levels of the glass in our DFT code, once with HSE06 and twice with dielectric-dependent PBE0, 6 runs (114 atoms): 370 to 831 s each on 16 vCPUs (AMD EPYC, Intel Xeon)."]}